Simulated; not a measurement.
{"formula": "AsCl3", "space_group": "P2_12_12_1", "property": "electric field gradients and quadrupole couplings", "method": {"name": "r²SCAN+rVV10", "program": "dft", "known_error": "In our tests on 74 crystals, 83 quadrupole couplings of various elements lay typically 10% from the measured ones, and within 25% four times in five, though small ones can be far off."}, "notes": ["The gradients are for atoms at rest. Vzz is the tensor's principal value of largest size. A coupling is the size of eQVzz/h, for the isotope's tabulated quadrupole moment Q (Stone, IAEA, INDC(NDS)-0833, 2021). A site's number counts its element's sites in the structure's order.", "The remaining notes are on the crystal's structure and ground state.", "In a crystal of molecules, the gap in r²SCAN+rVV10 was typically 35 to 45% narrower than by G₀W₀ in our tests."], "values": {"sites": {"As": {"Vzz_1e21_V_per_m2": -18.4, "asymmetry": 0.04, "isotope": "75As", "quadrupole_coupling_size_MHz": 138, "highest_NQR_line_MHz": 69.1}, "Cl1": {"Vzz_1e21_V_per_m2": 25.1, "asymmetry": 0.04, "Vzz_axis": "towards a neighbouring As", "isotope": "35Cl", "quadrupole_coupling_size_MHz": 49.6, "highest_NQR_line_MHz": 24.8}, "Cl2": {"Vzz_1e21_V_per_m2": 24.7, "asymmetry": 0.04, "Vzz_axis": "towards a neighbouring As", "isotope": "35Cl", "quadrupole_coupling_size_MHz": 48.8, "highest_NQR_line_MHz": 24.4}, "Cl3": {"Vzz_1e21_V_per_m2": 24.8, "asymmetry": 0.04, "Vzz_axis": "towards a neighbouring As", "isotope": "35Cl", "quadrupole_coupling_size_MHz": 49.0, "highest_NQR_line_MHz": 24.5}}}, "structure": {"cell": {"a": 4.123, "b": 9.389, "c": 11.315}, "sites": [["As", "4a", 0.0019, 0.1972, 0.2876], ["Cl", "4a", 0.2286, 0.7973, 0.6206], ["Cl", "4a", 0.2341, 0.6343, 0.8828], ["Cl", "4a", 0.2459, 0.9851, 0.8667]], "relaxed_in": "r²SCAN+rVV10", "starting_structure": "a measured one from the Crystallography Open Database"}, "ground_state": {"method": "r²SCAN+rVV10", "program": "dft", "energy_above_hull_meV_per_atom": 0, "magnetic_order": "none"}, "notes_on_the_results": {"notes": ["By Löwdin's projections, Cl1's p orbital along the axis of Vzz holds 1.45 electrons, and the two across it 1.92 each on average; Cl2's p orbital along the axis of Vzz holds 1.46 electrons, and the two across it 1.92 each on average; Cl3's p orbital along the axis of Vzz holds 1.45 electrons, and the two across it 1.92 each on average. These counts move charge from anions to cations, so they compare only between sites with like neighbours, and to about 0.03 electron. In our tests such counts followed large changes of a gradient, but not always those of about 10%.", "The remaining notes are on the crystal's structure and ground state.", "Its volume ends 5% smaller than in the measured structure from which it began. The calculation leaves out thermal and zero-point expansion."]}, "run_times": {"this_property": ["r²SCAN+rVV10 single point with electric field gradients (16 atoms, 84 k-points): 40 s on 4 vCPUs (Intel Xeon).", "r²SCAN+rVV10 single point (16 atoms, 84 k-points): 50 s on 4 vCPUs (Intel Xeon).", "Together these used 6.0 vCPU-minutes."]}}